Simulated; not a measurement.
{"fragment": "N2", "formula": "N2", "covered_by": "NH*, 14 in the cell, or 12.6 a nm²", "face": "Mo(321)", "about": "Part of a network of reactions for the thermal atomic layer deposition of Mo on itself. The slab was cut from the crystal at rev-vdW-DF2's lattice (a = 3.149 Å), and is 8.2 Å thick, with its lowest 45% of atoms held. It has narrow (110) terraces, between close-packed steps. In rev-vdW-DF2's tests of this slab with Cl, CO and an adatom, a finer k-mesh than the energies' moved an energy of adsorption by up to 0.02 eV (0.9%), a wider cell (where the site was the same) by 0.010 eV (0.5%), and more held layers by 0.007 eV (0.4%), where the percentages are of those energies' mean size.", "method": "Plane-wave PAW DFT in our DFT code. rev-vdW-DF2 made the structures and vibrations, from starts that learned potentials proposed, and r²SCAN+rVV10, optB88-vdW and RPBE are single points on those structures. optB88-vdW is close kin to rev-vdW-DF2, so their agreement shows little. RPBE has no dispersion, so it binds large fragments too weakly, to the slab and to each other. A star marks what is adsorbed. Energies are electronic, with no zero-point energy unless they say so. PET-MAD ran with D3 dispersion. The slab is Mo66, with its lowest 30 atoms held, in a cell of 1.11 nm² by 25 Å, with a dipole correction. Its k-mesh is 2×2 shifted for structures and 3×3 for energies, which are extrapolated from a Gaussian smearing of 0.2 eV. Each energy had a search for lower electronic states. rev-vdW-DF2's also tested for a magnet, and the other methods have spin only where it found one. In a bond or a structure the slab's atoms are marked (s) and the layer's (l), and z is from the slab's highest atom under the layer alone. Atoms count as bonded within 1.22 times the sum of their covalent radii plus 0.1 Å, and hollows of different stacking aren't told apart. Wavenumbers are with the slab held still, so by the reduced mass the stretch of a bond to one of its atoms is too low, by up to about half where that atom is much the lighter. The layer is held still too, so the stretch of a heavy atom's bond to one of its light atoms can be several times too low. The layer's copies are spectators, and whatever the equation names is added to them. Every structure has that same count, which stay whole on the slab but are arranged anew, and its energy is taken against the layer alone, as its own search arranged it, which needn't be the lowest way. What is added can squeeze the spectators into the rest of a small cell, which can cost more than on a wide face at this coverage. Only a metal atom that is added, bare or in a complex, may bond to spectators, and not if one of its ligands is their like. Any other bond to one counts as another species, and so as another step. Whether such a layer would form, or last at a process's temperature, isn't tested here.", "the_layer_alone_in_rev-vdW-DF2": {"copies_by_their_bonds": {"N to 3 Mo": 6, "N to 4 Mo": 6, "N to 2 Mo": 2}}, "known_errors": ["Against 9 binding energies of H, O and small molecules on Ru, Rh and Ir, derived from measurements, the mean absolute error was 0.33 eV (29% of the mean size) in rev-vdW-DF2, 0.49 (43%) in r²SCAN+rVV10, 0.33 (29%) in optB88-vdW and 0.29 (25%) in RPBE. In rev-vdW-DF2, all of them were too strong. RPBE's error is mostly that of NH₃ and two alkanes, which it binds too weakly or not at all. In rev-vdW-DF2, 7 differences between them of over 0.2 eV (0.61 on average) were 25% off, and 100% had the right sign. So rev-vdW-DF2 missed our pass mark (0.2 eV and 25%, with differences under 50% off and 85% right in sign). Trends between faces are barely tested. No measured case had a halogen, a precursor or a large ligand, or was on Mo or a compound.", "That check is of clean faces. Among spectators only two values were checked, water's binding among O on Ru and CO's barrier to burning among O on Rh (with 0.44 of a layer, against the measured 0.5), and the mean absolute error was 0.18 eV (20% of the mean size) in rev-vdW-DF2, 0.33 (37%) in r²SCAN+rVV10, 0.18 (21%) in optB88-vdW and 0.27 (30%) in RPBE. These are too few for a pass.", "A lower arrangement may exist. A fragment that is no step's reactant has seldom had such a start.", "Of 161 random states and tops on covered faces, a search twice as long from another seed found one lower by over 0.1 eV for 29 (18%), by 1.12 eV at most, and only a higher one for 25. It found one for 1 of the 2 that had none.", "In 14 random cases with no spin in the narrower cells, VASP's r²SCAN+rVV10 gave the saddles' heights over their two ends within 0.008 eV of this program's on average (1.0% of their mean size), and 0.04 eV at worst."], "search": "The learned potential PET-MAD relaxed 68 starts, and then 32 changes to the lowest. Some were set aside, as two spectators came within bonding distance (2 starts). Another learned potential relaxed the lowest again. DFT relaxed 5 of the proposed structures.", "reaction": "N2(g) → N2*", "its_energy_eV": {"covered": {"rev-vdW-DF2": -0.69, "r²SCAN+rVV10": -0.76, "optB88-vdW": -0.71, "RPBE": -0.28, "range": "0.48 eV, 79% of their mean size (0.07 eV without RPBE)", "signs": "agree"}, "clean": {"rev-vdW-DF2": -1.91, "r²SCAN+rVV10": -2.03, "optB88-vdW": -1.79, "RPBE": -0.99}}, "rise_from_the_clean_face_eV": {"rev-vdW-DF2": 1.22, "r²SCAN+rVV10": 1.27, "optB88-vdW": 1.08, "RPBE": 0.72, "range": "0.55 eV, 51% of their mean size (0.19 eV without RPBE)", "signs": "agree"}, "in_rev-vdW-DF2": {"bonded": "N to 1 Mo", "bonded_on_the_clean_face": "N to 3 Mo (×2)", "bonds_to_the_slab_Å": {"N1–Mo(s)": [2.06]}, "own_bonds_Å": {"N1–N2": 1.13}, "bader_charge_e": -0.4, "bader_charges_e": {"N1": -0.35, "N2": -0.05}, "work_function_eV": {"the_layer_alone": 3.3, "with_it": 3.6}, "wavenumbers_cm-1": "50 71 301 331 360 2021", "to_the_nearest_spectators_Å": ["N1–N(l) 2.76", "N1–N(l) 2.78", "N1–N(l) 3.67"], "structure_Å": "N1 0.00 0.00 1.98; N2 0.00 0.30 3.07; Mo(s) 0.01 -0.57 0.01; N(l) -1.44 -1.91 0.61; N(l) 1.47 0.98 -0.17; N(l) -0.46 2.90 -0.23"}, "run_times": ["a search for a fragment's layers with the learned potential PET-MAD (114 atoms): 2,376 s on 16 vCPUs (AMD EPYC).", "anneals by molecular dynamics, and relaxations with a learned potential, and not DFT (94 atoms): 99 s on one shared H100.", "relaxations with a learned potential, and not DFT, 2 runs (94 to 96 atoms): 1 s each on one shared H100.", "rev-vdW-DF2 relaxation of a slab in our DFT code, 9 runs (94 to 96 atoms): 78 to 235 s each on 16 vCPUs (AMD EPYC, Intel Xeon).", "rev-vdW-DF2 single point on a slab in our DFT code, with a search for lower electronic states, 4 runs (94 to 96 atoms): 27 to 1,128 s each on 16 vCPUs (AMD EPYC, Intel Xeon).", "a search for a fragment's poses with the learned potential PET-MAD (68 atoms): 135 s on 16 vCPUs (AMD EPYC).", "a search for a fragment's poses among spectators with the learned potential PET-MAD (96 atoms): 461 s on 16 vCPUs (AMD EPYC).", "r²SCAN+rVV10 single point on a slab in our DFT code, with a search for lower electronic states, 2 runs (94 to 96 atoms): 164 to 250 s each on 16 vCPUs (AMD EPYC).", "optB88-vdW single point on a slab in our DFT code, with a search for lower electronic states, 2 runs (94 to 96 atoms): 75 to 164 s each on 16 vCPUs (AMD EPYC, Intel Xeon).", "RPBE single point on a slab in our DFT code, with a search for lower electronic states, 2 runs (94 to 96 atoms): 61 to 140 s each on 16 vCPUs (AMD EPYC, Intel Xeon).", "rev-vdW-DF2 force constants of an adsorbate by finite differences in our DFT code (96 atoms): 214 s on 16 vCPUs (AMD EPYC)."]}